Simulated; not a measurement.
{"formula": "C13H14N4O3S", "space_group": "P-1", "property": "spin–orbit splittings at the band edges", "method": {"name": "r²SCAN with spin–orbit coupling", "program": "dft", "known_error": "In our tests on 11 semiconductors with no atom heavier than tellurium, r²SCAN's split-off energies were typically 5% under the measured ones (in Carrier and Wei, arXiv:cond-mat/0403409), while its gaps are usually too narrow, and its spin splittings have had only one test against measurement (Sakano et al., arXiv:1205.3005)."}, "notes": ["The bands, and so the gap, were made self-consistent with spin–orbit coupling, with no atom moved.", "The crystal has an inversion, which with time reversal keeps every level twofold, so no band's spins are split.", "Coordinates of k are in the reciprocal axes of the conventional cell.", "The remaining notes are on the crystal's structure and ground state.", "In a crystal of molecules, the gap in r²SCAN+rVV10 was typically 35 to 45% narrower than by G₀W₀ in our tests."], "structure": {"cell": {"a": 6.971, "b": 7.16, "c": 13.842, "alpha": 99.8, "beta": 96.58, "gamma": 97.55}, "sites": [["C", "2i", 0.036, 0.2379, 0.1799], ["C", "2i", 0.0312, 0.1789, 0.3477], ["C", "2i", 0.0533, 0.0073, 0.6936], ["C", "2i", 0.0508, 0.9502, 0.8599], ["C", "2i", 0.0749, 0.3015, 0.2822], ["C", "2i", 0.0952, 0.072, 0.7951], ["C", "2i", 0.1894, 0.277, 0.8201], ["C", "2i", 0.2974, 0.7016, 0.1688], ["C", "2i", 0.3941, 0.9053, 0.1967], ["C", "2i", 0.42, 0.6965, 0.5832], ["C", "2i", 0.4315, 1.0008, 0.2953], ["C", "2i", 0.4743, 0.8124, 0.6843], ["C", "2i", 0.4695, 0.8272, 0.8566], ["H", "2i", 0.0704, 0.3363, 0.1306], ["H", "2i", 0.0632, 0.2277, 0.4271], ["H", "2i", 0.0879, 1.0013, 0.939], ["H", "2i", 0.1371, 0.4493, 0.3128], ["H", "2i", 0.1774, 0.6858, 0.1084], ["H", "2i", 0.2424, 0.6521, 0.2319], ["H", "2i", 0.2823, 0.7305, 0.5491], ["H", "2i", 0.3496, 0.5901, 0.7477], ["H", "2i", 0.3542, 0.5985, 0.9165], ["H", "2i", 0.402, 0.6111, 0.1415], ["H", "2i", 0.3892, 0.9312, 0.3547], ["H", "2i", 0.401, 0.5431, 0.584], ["H", "2i", 0.446, 0.8198, 0.9985], ["H", "2i", 0.5303, 0.7333, 0.5369], ["O", "2i", 0.0568, 0.735, 0.4072], ["O", "2i", 0.241, 0.3631, 0.9067], ["O", "2i", 0.2644, 0.1734, 0.5726], ["N", "2i", 0.2135, 0.3552, 0.7391], ["N", "2i", 0.4267, 0.7301, 0.761], ["N", "2i", 0.425, 0.7382, 0.9287], ["N", "2i", 0.4438, 0.9895, 0.1225], ["S", "2i", 0.1187, 0.2064, 0.6374]], "relaxed_in": "r²SCAN+rVV10", "starting_structure": "a measured one from the Crystallography Open Database"}, "values": {"r²SCAN_gap_without_the_coupling_eV": 3.3, "r²SCAN_gap_with_the_coupling_eV": 3.3, "valence_top_at": "near k = (0.42, 0.08, −0.29)", "conduction_bottom_at": "near k = (0.21, 0.04, −0.04)", "valence_spin_splitting_meV": 0, "valence_spin_splitting_coefficient_α_eV_Å": 0, "conduction_spin_splitting_meV": 0, "conduction_spin_splitting_coefficient_α_eV_Å": 0}, "ground_state": {"method": "r²SCAN+rVV10", "program": "dft", "energy_above_hull_meV_per_atom": 196, "magnetic_order": "none"}, "notes_on_the_results": {"notes": ["Without the coupling, neither edge is a threefold level that lies clear of the other bands, so no split-off energy is given.", "The remaining notes are on the crystal's structure and ground state.", "Its volume ends 6% smaller than in the measured structure from which it began. The calculation leaves out thermal and zero-point expansion."]}, "run_times": {"this_property": ["r²SCAN single point, 2 runs (70 atoms): 10 s (18 k-points) and 20 s (64 k-points) on 16 vCPUs.", "r²SCAN single point with band energies, 2 runs (70 atoms, 18 k-points): 20 s (bands at 81 k-points) and 26 s (bands at 40 k-points) on 16 vCPUs (AMD EPYC).", "r²SCAN+SOC single point with band energies (70 atoms, 18 k-points, with a search for the band edges over many further k-points): 38 s on 16 vCPUs (Intel Xeon).", "Together these used 30 vCPU-minutes."]}}